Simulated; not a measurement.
{"formula": "Ag2GaAsSe4", "space_group": "I-4", "property": "refractive index and optical absorption", "method": {"name": "r²SCAN+rVV10 by independent particles, moved to HSE06's gap, without excitons, local fields, phonons or spin–orbit coupling", "program": "dft", "known_error": "In our tests on 54 crystals with direct gaps over 1.2 eV, it missed the refractive index measured below the gap by 3% on average, while Abbe numbers were about a quarter too high, and absorption near the edge was often only half the measured."}, "notes": ["The onsets share the error of HSE06's gap. In our tests on 80 compounds of Cu or Ag, HSE06 missed the measured gap by 0.35 eV on average, and was usually too narrow.", "Coordinates of k are in the reciprocal axes of the conventional cell.", "The remaining notes are on the crystal's structure and ground state.", "r²SCAN+rVV10 puts Cu's and Ag's filled d levels too high, so such a compound's gap is typically 0.6 to 1.1 eV too narrow, and can close."], "caution": "Some of these results are doubtful; see the notes after them.", "values": {"refractive_index_at_long_wavelengths": 3.1, "electronic_permittivity": 9.59, "refractive_index_at_589_nm": 3.95, "refractive_index_at_589_nm_by_polarisation": {"across c": 3.97, "along c": 3.94}, "birefringence_at_long_wavelengths": 0.031, "birefringence_at_589_nm": 0.031, "abbe_number": null, "onset_of_direct_absorption_at_1_per_μm_eV": 1.76, "onset_above_band_gap_eV": 0.32, "onset_of_direct_absorption_at_10_per_μm_eV": 1.87, "direct_absorption_at_589_nm_per_μm": 29, "efficiency_of_an_ideal_solar_cell_0.5_μm_thick_by_direct_absorption_percent": 22.0}, "structure": {"cell": {"a": 6.037, "c": 11.434}, "sites": [["Ag", "2a", 0, 0, 0], ["Ag", "2c", 0, 0.5, 0.25], ["Ga", "2b", 0, 0, 0.5], ["As", "2d", 0, 0.5, 0.75], ["Se", "8g", 0.2325, 0.2355, 0.6188]], "relaxed_in": "r²SCAN+rVV10", "starting_structure": "a calculated one from the Alexandria database"}, "ground_state": {"method": "r²SCAN+rVV10", "program": "dft", "energy_above_hull_meV_per_atom": 126, "magnetic_order": "none"}, "notes_on_the_results": {"notes": ["Every transition is moved up by 0.43 eV, which makes the least direct gap 1.71 eV, as in HSE06. The band gap in HSE06 is 1.44 eV, and without phonons nothing is absorbed between the two.", "The transition across r²SCAN+rVV10's least direct gap, at a point near k = (0, 0, 0.4), is weak: its Kane energy 2|p|²/m is 0.34 eV, as a mean over polarisations (0.00 across c and 1.0 along c). The first transition at that point whose mean Kane energy is 1 eV or more lies 0.90 eV higher.", "Some polarisation reaches 1 per μm at 1.72 eV, and at 1.80 eV all of them do, a spread of 0.08 eV. By axis, it is first reached at 1.80 eV across c and 1.72 eV along c.", "Up to 9 eV, the mean ε₂, smoothed by 0.1 eV, has peaks of 11 at 2.1 eV, 12 at 2.8 eV, 7.8 at 3.9 eV and 8.1 at 5.1 eV.", "Light of 589 nm lies above the direct gap, so the index there is the real part of a complex one, which we haven't tested and which can change fast with the wavelength. The mean index doesn't rise from 656 nm to 486, where it is 4.62 and 3.52, so it has no Abbe number.", "Sunlight (AM1.5G) offers 31.1 mA/cm² above the band gap of 1.44 eV, of which a film 500 nm thick on a mirror, with no reflection at its front, absorbs 21.0 by direct transitions. With only the radiative loss of a perfect absorber with that gap, a film's efficiency would be 22.0%.", "Spin–orbit coupling, which is left out, narrows the band gap by 0.05 eV, and may move the onsets by as much."]}, "run_times": {"this_property": ["HSE06 single point with band energies (8 atoms, 75 k-points, bands at 9 k-points): 31 s on 16 vCPUs (AMD EPYC).", "r²SCAN+rVV10 single point with independent-particle optics (8 atoms, 75 k-points, 104 bands, k·p interpolation between the k-points): 45 s on 4 vCPUs (AMD EPYC).", "r²SCAN+rVV10 single point with independent-particle optics (8 atoms, 75 k-points, 1 k-point for the optics, 13 empty bands): 37 s on 4 vCPUs (AMD EPYC).", "Together these used 14 vCPU-minutes."]}}